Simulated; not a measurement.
{"formula": "Hf2Cr3Fe", "space_group": "C2/m", "property": "magnetic ordering temperature, exchange couplings and magnons", "method": {"name": "r²SCAN linear response, with a classical Monte Carlo", "program": "The DFT code and UppASD 6.0.2"}, "notes": ["The spins are turned slightly, with all the electrons free to relax, and the energy is mapped on E = −Σ J e·e over pairs of unit vectors, so a positive J favours parallel spins.", "The model leaves out anisotropy, which can hold a collinear order against a small gain.", "The Curie–Weiss temperature is much rougher than an ordering temperature, and can have the wrong sign where couplings compete.", "A coupling's neighbours are the number of such pairs that an atom of its first site has, on average.", "An element's sites are numbered as they come in the structure.", "The values leave out spin–orbit coupling.", "The remaining notes are on the crystal's structure and ground state.", "r²SCAN puts the magnetic metals Cr, Fe and Co too low in energy beside many of their compounds, so one that has been made can seem unstable, most of all where that element is among its competing phases.", "r²SCAN can give a metal moments that are too large, or that the real one lacks, and can choose the wrong order."], "caution": "Some of these results are doubtful; see the notes after them.", "structure": {"cell": {"a": 8.434, "b": 5.147, "c": 4.968, "beta": 122.53}, "sites": [["Hf", "4i", 0.3746, 0, 0.6256], ["Cr", "2a", 0, 0, 0], ["Cr", "4e", 0.25, 0.25, 0], ["Fe", "2c", 0, 0, 0.5]], "relaxed_in": "r²SCAN", "starting_structure": "a calculated one from the Alexandria database"}, "values": {"curie_temperature_K": null, "mean_field_temperature_K": 1320, "curie_weiss_temperature_K": -1420, "model_keeps_the_order": false, "magnon_bandwidth_meV": null, "mean_spins_with_what_they_induce_μB": {"Cr2": 1.31, "Cr1": 1.48, "Fe": 1.41}, "chief_couplings": [{"pair": "Cr2–Cr1", "distance_Å": 2.47, "neighbours": 2, "spins": "opposed", "J_meV": -122.9}, {"pair": "Cr2–Cr1", "distance_Å": 4.4, "neighbours": 2, "spins": "opposed", "J_meV": -6.6}, {"pair": "Cr1–Fe", "distance_Å": 2.48, "neighbours": 2, "spins": "opposed", "J_meV": -79.7}, {"pair": "Cr2–Cr2", "distance_Å": 2.57, "neighbours": 2, "spins": "parallel", "J_meV": -79.9}, {"pair": "Cr2–Cr2", "distance_Å": 5.15, "neighbours": 2, "spins": "parallel", "J_meV": -18.6}, {"pair": "Cr2–Cr2", "distance_Å": 5.15, "neighbours": 4, "spins": "parallel", "J_meV": 4.5}, {"pair": "Cr2–Fe", "distance_Å": 2.58, "neighbours": 2, "spins": "parallel", "J_meV": 12.5}, {"pair": "Cr1–Cr1", "distance_Å": 4.97, "neighbours": 2, "spins": "parallel", "J_meV": -12.9}]}, "ground_state": {"method": "r²SCAN", "program": "dft", "energy_above_hull_meV_per_atom": 105, "magnetic_order": "ferrimagnetic", "kind_of_order_is_decided_in_this_method": null}, "notes_on_the_results": {"notes": ["In this calculation it is a metal. The moment on Hf (0.39 μB) counts as induced, and not as a spin. Induced moments are by Hirshfeld's partitioning.", "All of one atom's couplings add up to: Cr2 +138, Cr1 +628, Fe +226 meV. In such a sum each counts as positive where it favours this order. The model fades them out between 12 and 24 Å, and each sum is of the faded ones, though the chief couplings are given whole. In the model, parallel spins lie 322 meV per spin above this order, with the structure held.", "Cooled in UppASD, the model ends in a spiral or canted state, 0.62 meV per spin below this order. That gain is 0.4% of the cooled state's energy. In that state the Cr2–Cr1 pairs at 2.47 Å that are opposed in this order have a mean cosine of −0.92, and the Cr2–Cr2 pairs at 2.57 Å that are parallel in this order have a mean cosine of +0.70.", "In a classical Monte Carlo (UppASD) the cooled state orders at 599 K, against 1320 K in mean field. Since that state isn't the collinear order that was calculated, only the mean-field figure, which is nearly the same for both, is given as a value. In a ferrimagnet the Curie–Weiss temperature describes only the susceptibility far above the transition, and says little about the transition itself.", "The response is on a k-mesh of 1,000 points, with a smearing of 0.1 eV.", "A metal's distant couplings converge slowly. In our test on 142 metals of up to 16 atoms, by the force theorem, a k-mesh 1.5 times as fine, with the couplings faded out by 36 Å, changed the mean-field temperature by a median 1%. It changed those stiffnesses and magnon speeds that we would give as values by a median 3%, and one in ten by over 14%, and it reversed the order's stability against small turns in 9 of the metals.", "The remaining notes are on the crystal's structure and ground state.", "Whether the kind of order is decided isn't given, since it didn't pass our checks.", "The crystal's relaxation began in space group R-3m with 6 atoms in the primitive cell, and didn't keep that symmetry."]}, "run_times": {"this_property": ["r²SCAN single point (6 atoms, 180 k-points, spin-polarised, light settings): 11 s on 4 vCPUs (AMD EPYC).", "r²SCAN single point with exchange couplings (6 atoms, 10×10×10 k-mesh, spin-polarised): 25 min on 8 vCPUs (Intel Xeon).", "UppASD, classical Heisenberg Monte Carlo temperature scan with the model's ground state (4 spins and 5,108 couplings per cell, supercells of some thousands of spins): 12 min on 4 vCPUs (AMD EPYC).", "Together these used 4.2 vCPU-hours."]}}